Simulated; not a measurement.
{"formula": "Sn2Se3S", "space_group": "P-1", "property": "infrared spectrum", "method": {"name": "r²SCAN+rVV10, from the harmonic vibrations at Γ and the Born charges, with the response to a field in r²SCAN", "program": "dft", "known_error": "In our tests of r²SCAN on 200 measured infrared and Raman lines of 41 crystals, half of the frequencies were within 1.6% and nine in ten within 7%, soft ones worst, but no intensity was compared with a measurement."}, "notes": ["By symmetry, the optical modes are 18Ag, seen in Raman spectra alone; and 15Au, seen in infrared spectra alone.", "Only a few kinds of bond are examined in naming a mode's motion, so it may also stretch others.", "The lines are at their harmonic, transverse frequencies. Stability away from Γ wasn't calculated. Intensities are areas, averaged over directions and for a mole of the formula as it's written. A relative one has the largest as 100, and is null where symmetry forbids the line. Only the main shares of the kinetic energy are given.", "The values leave out spin–orbit coupling."], "caution": "The crystal's structure or ground state is in some doubt; see the notes after the results.", "structure": {"cell": {"a": 6.661, "b": 7.566, "c": 7.566, "alpha": 60.01, "beta": 73.25, "gamma": 89.72}, "sites": [["Sn", "2i", 0.0006, 0.0001, 0.2527], ["Sn", "2i", 0.001, 0.502, 0.7486], ["Se", "2i", 0.251, 0.8739, 0.9988], ["Se", "2i", 0.2525, 0.3744, 0.4983], ["Se", "2i", 0.2526, 0.3753, 0.9988], ["S", "2i", 0.2273, 0.8705, 0.5073]], "relaxed_in": "r²SCAN+rVV10", "starting_structure": "a calculated one from the Open Quantum Materials Database"}, "values": {"infrared_active_lines": 15, "strongest_line_cm-1": 156, "its_intensity_km_per_mol": 509, "total_intensity_km_per_mol": 1755, "highest_polar_longitudinal_frequency_cm-1": 304, "lines": [{"frequency_cm-1": 62, "symmetry": "Ag", "relative_intensity": null, "raman_active": true, "kinetic_energy": "Sn 65%, Se 33%"}, {"frequency_cm-1": 68, "symmetry": "Au", "relative_intensity": 0, "raman_active": false, "kinetic_energy": "Sn 69%, Se 28%"}, {"frequency_cm-1": 68, "symmetry": "Ag", "relative_intensity": null, "raman_active": true, "kinetic_energy": "Sn 69%, Se 29%"}, {"frequency_cm-1": 78, "symmetry": "Ag", "relative_intensity": null, "raman_active": true, "kinetic_energy": "Sn 58%, Se 41%"}, {"frequency_cm-1": 79, "symmetry": "Au", "relative_intensity": 0, "raman_active": false, "kinetic_energy": "Sn 62%, Se 36%"}, {"frequency_cm-1": 81, "symmetry": "Ag", "relative_intensity": null, "raman_active": true, "kinetic_energy": "Sn 65%, Se 32%"}, {"frequency_cm-1": 108, "symmetry": "Au", "relative_intensity": 1, "raman_active": false, "kinetic_energy": "Se 89%"}, {"frequency_cm-1": 114, "symmetry": "Ag", "relative_intensity": null, "raman_active": true, "kinetic_energy": "Se 100%"}, {"frequency_cm-1": 122, "symmetry": "Ag", "relative_intensity": null, "raman_active": true, "kinetic_energy": "Se 85%"}, {"frequency_cm-1": 126, "symmetry": "Au", "relative_intensity": 9, "raman_active": false, "kinetic_energy": "Se 80%"}, {"frequency_cm-1": 130, "symmetry": "Ag", "relative_intensity": null, "raman_active": true, "kinetic_energy": "Se 70%, Sn 17%"}, {"frequency_cm-1": 133, "symmetry": "Ag", "relative_intensity": null, "raman_active": true, "kinetic_energy": "Se 53%, Sn 46%"}, {"frequency_cm-1": 136, "symmetry": "Au", "relative_intensity": 3, "raman_active": false, "kinetic_energy": "Se 52%, Sn 46%"}, {"frequency_cm-1": 142, "symmetry": "Ag", "relative_intensity": null, "raman_active": true, "kinetic_energy": "Se 51%, Sn 45%"}, {"frequency_cm-1": 150, "symmetry": "Au", "relative_intensity": 71, "raman_active": false, "kinetic_energy": "Se 69%, Sn 31%", "motion": "stretches Sn–Se"}, {"frequency_cm-1": 156, "symmetry": "Au", "relative_intensity": 100, "raman_active": false, "kinetic_energy": "Se 55%, Sn 42%", "motion": "stretches Sn–Se"}, {"frequency_cm-1": 158, "symmetry": "Au", "relative_intensity": 46, "raman_active": false, "kinetic_energy": "Se 63%, Sn 36%", "motion": "stretches Sn–Se"}, {"frequency_cm-1": 162, "symmetry": "Ag", "relative_intensity": null, "raman_active": true, "kinetic_energy": "Se 75%, Sn 23%", "motion": "stretches Sn–Se"}, {"frequency_cm-1": 167, "symmetry": "Ag", "relative_intensity": null, "raman_active": true, "kinetic_energy": "Se 61%, Sn 36%", "motion": "stretches Sn–Se"}, {"frequency_cm-1": 169, "symmetry": "Au", "relative_intensity": 10, "raman_active": false, "kinetic_energy": "Se 80%, Sn 16%", "motion": "stretches Sn–Se"}, {"frequency_cm-1": 177, "symmetry": "Ag", "relative_intensity": null, "raman_active": true, "kinetic_energy": "Se 82%", "motion": "stretches Sn–Se"}, {"frequency_cm-1": 178, "symmetry": "Au", "relative_intensity": 13, "raman_active": false, "kinetic_energy": "Se 74%", "motion": "stretches Sn–Se"}, {"frequency_cm-1": 186, "symmetry": "Ag", "relative_intensity": null, "raman_active": true, "kinetic_energy": "Se 81%, Sn 19%", "motion": "stretches Sn–Se"}, {"frequency_cm-1": 193, "symmetry": "Au", "relative_intensity": 6, "raman_active": false, "kinetic_energy": "Se 58%, Sn 23%, S 19%", "motion": "stretches Sn–Se"}, {"frequency_cm-1": 211, "symmetry": "Ag", "relative_intensity": null, "raman_active": true, "kinetic_energy": "Se 53%, Sn 35%", "motion": "stretches Sn–Se"}, {"frequency_cm-1": 224, "symmetry": "Ag", "relative_intensity": null, "raman_active": true, "kinetic_energy": "Se 33%, S 33%, Sn 33%", "motion": "stretches Sn–Se"}, {"frequency_cm-1": 234, "symmetry": "Au", "relative_intensity": 30, "raman_active": false, "kinetic_energy": "S 66%, Se 20%", "motion": "stretches Sn–S"}, {"frequency_cm-1": 239, "symmetry": "Ag", "relative_intensity": null, "raman_active": true, "kinetic_energy": "S 45%, Sn 42%", "motion": "stretches Sn–Se and Sn–S"}, {"frequency_cm-1": 240, "symmetry": "Au", "relative_intensity": 4, "raman_active": false, "kinetic_energy": "Sn 55%, Se 37%", "motion": "stretches Sn–Se"}, {"frequency_cm-1": 242, "symmetry": "Au", "relative_intensity": 38, "raman_active": false, "kinetic_energy": "S 81%", "motion": "stretches Sn–S"}, {"frequency_cm-1": 247, "symmetry": "Ag", "relative_intensity": null, "raman_active": true, "kinetic_energy": "S 78%", "motion": "stretches Sn–S"}, {"frequency_cm-1": 290, "symmetry": "Ag", "relative_intensity": null, "raman_active": true, "kinetic_energy": "S 85%", "motion": "stretches Sn–S"}, {"frequency_cm-1": 297, "symmetry": "Au", "relative_intensity": 15, "raman_active": false, "kinetic_energy": "S 64%, Sn 30%", "motion": "stretches Sn–S"}]}, "ground_state": {"method": "r²SCAN+rVV10", "program": "dft", "energy_above_hull_meV_per_atom": 10, "magnetic_order": "none"}, "notes_on_the_results": {"notes": ["The Born charges, as means over directions and each element's atoms, are 3.84 for Sn, −1.86 for Se and −2.09 for S. A line's dipole needn't follow from the mean Born charges, since their principal values run from 1.58 to 5.03 for Sn, from −2.55 to −0.70 for Se and from −2.69 to −0.95 for S.", "The remaining notes are on the crystal's structure and ground state.", "At its size, the gap in r²SCAN+rVV10 is typically 20 to 40% too narrow, by our tests, and can be under half the real one."]}, "run_times": {"this_property": ["r²SCAN+rVV10 finite-difference Γ-point phonons with their ground state (12 atoms, 64 k-points): 6.5 min on 16 vCPUs (Intel Xeon).", "r²SCAN DFPT permittivity and Born charges with their ground state (12 atoms, 64 k-points, 216-point k-mesh for the density and further k-points of its own for the field's response): 4.1 min on 16 vCPUs (Intel Xeon).", "Together these used 2.8 vCPU-hours."]}}